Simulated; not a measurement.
{"formula": "Ca5Sb3", "space_group": "P6_3/mcm", "property": "magnetic ground state among collinear orders", "method": {"name": "r²SCAN+rVV10", "program": "dft", "known_error": "On metals with no moment on V to Ni or in an f shell in our tests, it told rightly whether a magnet has a net moment or is an antiferromagnet in 4 of 7, gave moments to 7 of 18 that have no magnetic order, and made weak magnets' moments several times too large. Its competing phases and elements may have used one too. Put on one zero, their energies agreed within 0.13 meV per atom in nine of ten, but about one magnetic run in fifty ended in another state."}, "notes": ["The moments are spins alone, and a site's is that within a sphere whose radius is about 0.4 of its atom's shortest bond.", "A label such as Ca2 counts that element's sites, in the structure's order.", "The values with spin–orbit coupling rest on a further run, with no atom moved and the spins started along c. All the others leave it out.", "A real form can lie above another if it is made at high pressure or temperature. DFT can also misrank two forms, as r²SCAN puts rutile above anatase, and hcp Co above bcc.", "r²SCAN+rVV10 can give a metal moments that are too large, or that the real one lacks, and can choose the wrong order."], "caution": "Some of these results are doubtful; see the notes after them.", "values": {"magnetic_order": "ferromagnetic", "kind_of_order_is_decided_in_this_method": false, "net_moment_μB_per_formula_unit": 0.94, "magnetisation_T": 0.045, "site_moments_μB": {"Ca2": 0.07}, "spin_polarisation_at_fermi_level_percent": -22, "with_spin_orbit": {"net_spin_moment_μB_per_formula_unit": 0.92}, "without_it_on_the_same_k_points": {"net_spin_moment_μB_per_formula_unit": 0.92}, "list_of_orders": [{"order": "parallel spins", "energy_meV_per_magnetic_atom": 0}, {"order": "no moments", "energy_meV_per_magnetic_atom": 35}]}, "structure": {"cell": {"a": 9.012, "c": 6.939}, "sites": [["Ca", "4d", "1/3", "2/3", 0], ["Ca", "6g", 0.2519, 0, 0.25], ["Sb", "6g", 0.6114, 0, 0.25]], "relaxed_in": "r²SCAN+rVV10", "starting_structure": "a measured one from the Crystallography Open Database"}, "ground_state": {"method": "r²SCAN+rVV10", "program": "dft", "energy_above_hull_meV_per_atom": 9}, "notes_on_the_results": {"notes": ["By their coarse meshes of k-points, the list's energies can be several meV off.", "The polarisation is averaged over about 0.1 eV, and is negative since it favours the minority spin.", "The crystal lies 9 meV per atom above another structure of this formula, one from the Materials Project in space group Pnma.", "The magnetic order is undecided, since a rougher run with opposed spins, which are slight within the atomic spheres, ended near or below parallel spins and wasn't followed up. The values are for the lowest of the other states.", "No state is clearly lower than this one, of those found from seven collinear starts. The list's distances and energies, per magnetic atom, are from rougher runs with fewer k-points, on the structure relaxed from parallel spins. With the two compared states relaxed and with the full k-points, the best other state lies 35 meV per magnetic atom higher. Most of the moment lies outside the spheres of the atoms that count as magnetic, so these energies aren't couplings between those atoms' spins. One rougher run, whose opposed spins are slight within the atomic spheres, ended 0.9 meV per magnetic atom below parallel spins, and isn't counted among the other states. So their lead may be smaller. The atoms that count as magnetic here are 3/5 of the Ca.", "The minority spin has a gap of 0.09 eV, with the Fermi level within 0.05 eV of its upper edge.", "The ground state's bands, in r²SCAN+rVV10, touch or overlap only slightly, and that functional can close a real gap."]}}